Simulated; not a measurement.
{"formula": "In3AlP4", "space_group": "P-43m", "property": "electronic permittivity and Born charges", "method": {"name": "HSE06 perturbation theory, with the ions held, on the structure from r²SCAN", "program": "dft", "known_error": "In our tests of HSE06 on 19 crystals without moments, the electronic permittivity was typically 2% from the measured one, and at worst 35% too low."}, "notes": ["The indices and the reflectance, at normal incidence, hold well below the gap and above the vibrations, and the polarisability is by Clausius and Mossotti's relation.", "Tensors have x along a and y in the plane of a and b, and a Born tensor is that of the atom at its site's listed position, with a row for each direction of the field.", "The structure's stability wasn't tested in HSE06.", "The remaining notes are on the crystal's structure and ground state.", "The gap in r²SCAN is typically 20 to 30% too narrow, by our tests."], "structure": {"cell": {"a": 5.793}, "sites": [["In", "3c", 0, 0.5, 0.5], ["Al", "1a", 0, 0, 0], ["P", "4e", 0.2385, 0.2385, 0.2385]], "relaxed_in": "r²SCAN", "starting_structure": "a calculated one from the Alexandria database"}, "values": {"electronic_permittivity": 8.54, "refractive_index": 2.92, "principal_refractive_indices": [2.923, 2.923, 2.923], "birefringence": 0.0, "reflectance_below_the_gap": 0.24, "electronic_polarisability_Å3_per_formula_unit": 33.2, "electronic_permittivity_tensor": [[8.54, 0, 0], [0, 8.54, 0], [0, 0, 8.54]], "born_charges_e": [{"site": "In", "mean": 2.56, "tensor": [[2.41, 0, 0], [0, 2.64, 0], [0, 0, 2.64]]}, {"site": "Al", "mean": 2.26}, {"site": "P", "mean": -2.49, "tensor": [[-2.49, -0.06, -0.06], [-0.06, -2.49, -0.06], [-0.06, -0.06, -2.49]]}]}, "ground_state": {"method": "r²SCAN", "program": "dft", "energy_above_hull_meV_per_atom": 9, "magnetic_order": "none"}, "run_times": {"this_property": ["HSE06 single point (8 atoms, 3×3×3 k-mesh): 15 s on 16 vCPUs (Intel Xeon).", "HSE06 DFPT permittivity and Born charges with their ground state (8 atoms, 3×3×3 k-mesh, 6×6×6 k-mesh for the field's response in a reduced basis, 2×2×2 k-mesh for the exact exchange in that response): 4.7 min on 16 vCPUs (Intel Xeon).", "Together these used 79 vCPU-minutes."]}}